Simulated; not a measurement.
{"subject": "Diffusion of one P adatom on Ir(100)", "series": ["Adatoms on Ir(100), in which the adatom changes", "P adatoms on metals' fcc (100) faces, in which the substrate's metal changes"], "substrate": "The cell has Ir₈₀ and one adatom, in 10.84 × 10.84 Å at 90°, and is 23.2 Å high. It was cut from the fcc crystal (a = 3.834 Å in r²SCAN+rVV10), with close-packed rows along x, and its lowest 32 atoms are held. The clean slab was relaxed in each semilocal method, also from one random shake, which found nothing lower by over 0.02 eV. No other reconstruction was tried, whatever the real face does.", "method": {"r²SCAN+rVV10": "Plane-wave PAW in the DFT code, with a cutoff of 570 eV (the middle of a smooth one), 3 × 3 k-points centred on Γ, Gaussian smearing of 0.15 eV extrapolated to zero, and a dipole correction. Sites and saddles were run without spin, unless a test of each found a lower magnetic state. Each site and saddle is converged to 0.03 eV/Å on DFT's own forces, and each saddle's DFT curvature along its path is negative or nearly zero, unless a doubt says otherwise. Forces had an SCF tolerance of 1e-6 eV an atom, which is looser than the default. Each energy had the default, and the program's search for lower electronic states.", "PBEsol": "Converged in the same way at its own lattice constant (-0.1%), with a cutoff of 420 eV. Its points began at r²SCAN+rVV10's, and it had no search of its own for other sites or paths.", "RPBE": "Converged in the same way at its own lattice constant (+1.4%), with a cutoff of 420 eV. Its points began at r²SCAN+rVV10's, and it had no search of its own for other sites or paths.", "search": "The learned potential PET-MAD-S v1.6.0 and then PET-OMAD-S v1.0.0, corrected to this case's 8 r²SCAN+rVV10 points, proposed the structures. From 5 unlike places it found 1 site and traced 1 path between sites. Exchange with the surface's atoms isn't covered. Every energy here is DFT's, but which sites a saddle joins, and the stability of each point in other directions, rest on that corrected potential.", "left_out": "The energies have no zero-point or thermal part, and no spin–orbit coupling. The cell is neutral, and the surface has no defects but those named."}, "known_errors": ["Against 87 measured barriers on flat faces, mostly of metals, r²SCAN+rVV10's median error is 26% (0.08 eV), more often too high than too low, which misses our mark of 20%. Between cases that share an adatom or a substrate and differ by over 0.1 eV, it has the right order in 169 of 186 pairs, with a mean error of 47% of the mean difference. The measurements have errors too, and those of different laboratories sometimes differ severalfold. On the 67 that all three have, the median errors are 25% in r²SCAN+rVV10, 26% in PBEsol and 19% in RPBE.", "Against 26 measured adsorption energies of metal atoms, nearly all on metals, r²SCAN+rVV10's median error is 26% (0.53 eV; always guessing the measured median gives 15%), and it binds too strongly in 21. That misses our mark of 10%.", "A harder search from other starts, begun on another potential, was made for 24 random cases of this sort. It changed none of 31 barriers by over 0.03 eV, and 2 more had a value in only one of the searches. Rearranged structures are only met by chance, and it met one over 0.1 eV below the usual search's lowest in 1 of those cases. In one its lowest site was 1.6 eV (20%) higher.", "In 15 random cases on flat metals, two more layers with a finer k-mesh and more vacuum changed barriers by a mean of 0.01 eV (2% of their mean size) and at most 0.03 eV, and adsorption energies by a mean of 0.04 eV (1% or less of their mean size) and at most 0.14 eV. In 1 case the larger cell gave no barrier. In one more the two cells' lowest sites were unlike structures, 2.8 eV apart.", "In 11 random cases on flat metals, a wider cell changed barriers by a mean of 0.01 eV (3% of their mean size) and at most 0.07 eV, and adsorption energies by a mean of 0.04 eV (1% of their mean size) and at most 0.11 eV. In one more the two cells' lowest sites were unlike structures, 1.1 eV apart."], "meanings": "An adsorption energy is from the clean slab and the free atom, and is negative where the atom binds. A barrier for hopping is the highest saddle on the lowest route that was found from the adatom's lowest site to a copy of it, less that site's energy. A structure counts as rearranged, and not as a site, if an atom of the slab has left its place, or if the adatom lies over 2 Å below where it would touch the slab from above (by covalent radii).", "energies_eV": {"barrier for hopping, in the easiest direction": {"r²SCAN+rVV10": 1.272, "PBEsol": 1.308, "RPBE": 1.144}, "adsorption energy": {"r²SCAN+rVV10": -6.724, "PBEsol": -6.986, "RPBE": -5.922}}, "agreement_between_methods": ["The barrier for hopping spans 0.164 eV among these 3 methods, or 13% of their mean size.", "The adsorption energy spans 1.064 eV among these 3 methods, or 16% of their mean size.", "They agree on the sign of each energy that more than one of them gives."], "rates_per_second": {"about": "At 25, 100, 250 and 400 °C, for crossing one copy of that saddle from the site that its barrier counts from, by transition-state theory with no tunnelling or recrossing. Every method takes r²SCAN+rVV10's prefactors, which treat the adatom alone, on a held slab, as a quantum harmonic oscillator. The prefactors haven't been checked against measurements, and an error of 0.1 eV in a barrier changes a rate 49-fold at 25 °C and 5.6-fold at 400 °C.", "hopping, in the easiest direction": {"prefactor": "4.7e12, 4.8e12, 4.8e12, 4.8e12 (from vibrations of 7.5, 7.5 and 9.0 THz at the site, and 8.4 and 12.3 THz across the saddle)", "r²SCAN+rVV10": "1.5e-9, 3.2e-5, 2.7e0, 1.4e3", "PBEsol": "3.7e-10, 1.0e-5, 1.2e0, 7.8e2", "RPBE": "2.2e-7, 1.7e-3, 4.6e1, 1.3e4", "fastest_over_slowest": "5.9e2, 1.6e2, 38, 17"}}, "routes_in_r²SCAN+rVV10": {"barrier for hopping, in the easiest direction": "Routes of this height span the whole plane. On the corrected potential one of them has 1 move, of 2.7 Å, and advances by (0.0, 2.7) Å."}, "sites_and_saddles_in_r²SCAN+rVV10": {"lowest site": {"place": "a fourfold hollow", "nearest_neighbours_A": "4 Ir at 2.37", "height_over_the_clean_slab's_outermost_atom_A": 1.42, "most_displaced_atom_of_the_slab": "Ir, by 0.06 Å", "adatom's_Bader_charge_e": 0.08, "adatom's_Hirshfeld_moment_muB": 0.0, "change_in_the_work_function_eV": -0.06, "atoms_around_the_adatom_A": "P 0.00 0.00 0.00; Ir -1.37 1.37 -1.36; Ir -1.37 -1.37 -1.36; Ir 1.37 -1.37 -1.36; Ir 1.37 1.37 -1.36; Ir 0.00 0.00 -3.24"}, "saddle of the hop": {"energy_over_the_lowest_site_eV": 1.272, "place": "a bridge", "nearest_neighbours_A": "2 Ir at 2.21", "height_over_the_clean_slab's_outermost_atom_A": 1.8, "most_displaced_atom_of_the_slab": "Ir, by 0.10 Å", "adatom's_Bader_charge_e": 0.26, "adatom's_Hirshfeld_moment_muB": 0.0, "change_in_the_work_function_eV": -0.11, "adatom's_rough_share_of_the_motion_along_the_path": 0.97, "atoms_around_the_adatom_A": "P 0.00 0.00 0.00; Ir -1.41 0.00 -1.71; Ir 1.41 0.00 -1.71; Ir -1.37 2.73 -1.79; Ir -1.37 -2.73 -1.79; Ir 1.36 2.73 -1.79; Ir 1.36 -2.73 -1.79; Ir 0.00 -1.36 -3.59; Ir 0.00 1.36 -3.59"}}, "clean_surface": {"work_function_eV": {"r²SCAN+rVV10": 5.73, "PBEsol": 5.68, "RPBE": 5.4}, "top_layer's_d_band_centre_from_the_Fermi_level_eV": {"r²SCAN+rVV10": {"Ir": -2.19}}}, "free_atom": {"moment_muB": {"r²SCAN+rVV10": 3.0, "PBEsol": 3.0, "RPBE": 3.0}}, "run_times": ["r²SCAN+rVV10 relaxation of a bulk metal in the DFT code (1 atoms): 12 s on 8 vCPUs (AMD EPYC).", "r²SCAN+rVV10 relaxation of a clean slab (80 atoms): 676 s on 16 vCPUs (AMD EPYC).", "search for sites and paths on the learned potential PET-MAD-S v1.6.0 (81 atoms): 85 s on 8 vCPUs (AMD EPYC).", "r²SCAN+rVV10 single points that steer the search in the DFT code (81 atoms): 16 s on one H100.", "search for sites and paths on the learned potential PET-OMAD-S v1.0.0, corrected to the DFT points so far, 2 runs (81 atoms): 97 to 105 s each on 8 vCPUs (AMD EPYC, Intel Xeon).", "r²SCAN+rVV10 points that settle a minimum, and its search for lower states, in the DFT code (81 atoms): 70 s on one H100.", "r²SCAN+rVV10 points that settle a saddle, and its search for lower states, in the DFT code (81 atoms): 80 s on one H100.", "r²SCAN+rVV10 single point of a clean slab, with the search for lower states, in the DFT code (80 atoms): 773 s on 16 vCPUs (AMD EPYC).", "r²SCAN+rVV10 states of a free atom in the DFT code (1 atoms): 82 s on 8 vCPUs (Intel Xeon).", "r²SCAN+rVV10 single points for the adatom's vibrations in the DFT code, 2 runs (81 atoms): 24 to 36 s each on one H100.", "PBEsol relaxation of a bulk metal in the DFT code (1 atoms): 8 s on 8 vCPUs (AMD EPYC).", "PBEsol relaxation of a clean slab, 2 runs (80 atoms): 42 to 250 s each on 16 vCPUs (AMD EPYC).", "PBEsol single point of a clean slab, with the search for lower states, in the DFT code (80 atoms): 277 s on 16 vCPUs (AMD EPYC).", "PBEsol states of a free atom in the DFT code (1 atoms): 12 s on 8 vCPUs (AMD EPYC).", "PBEsol points that settle a minimum, and its search for lower states, in the DFT code (81 atoms): 25 s on one H100.", "PBEsol points that settle a saddle, and its search for lower states, in the DFT code (81 atoms): 39 s on one H100.", "RPBE relaxation of a bulk metal in the DFT code (1 atoms): 9 s on 8 vCPUs (AMD EPYC).", "RPBE relaxation of a clean slab, 2 runs (80 atoms): 30 to 284 s each on 16 vCPUs (AMD EPYC).", "RPBE single point of a clean slab, with the search for lower states, in the DFT code (80 atoms): 300 s on 16 vCPUs (AMD EPYC).", "RPBE states of a free atom in the DFT code (1 atoms): 13 s on 8 vCPUs (AMD EPYC).", "RPBE points that settle a minimum, and its search for lower states, in the DFT code (81 atoms): 30 s on one H100.", "RPBE points that settle a saddle, and its search for lower states, in the DFT code (81 atoms): 33 s on one H100."]}